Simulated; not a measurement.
{"series": "Wet etching by HF, with 4 further water molecules: SiF₃ bound to N", "what_changes": "the group that leaves", "about": "These values are gathered from the members' own records, and the series may have further members that aren't given here. A pair of members is compared in the methods that have both. The methods disagree on it if two put it in opposite orders, each by more than any stated margin, and it's otherwise too close to tell if one is within that margin. Signs are counted likewise. A percentage is null where the mean size is within the margin. Agreement between methods doesn't show that they're right.", "quantities": [{"quantity": "the free-energy barrier at 25 °C, in kJ/mol, as the largest rise from the separate reactants, their complex or an intermediate", "methods_and_checks": ["Each cluster is a free molecule, whose name gives the bond that breaks after a dash, or as atoms 1 and 2 of its SMILES, and one step's rate isn't a film's etch rate. The functionals' values are def2-TZVPD single points by PySCF 2.15.1, in SMD water unless another continuum is named, on B3LYP-D4's structures, which a learned potential proposed, and with B3LYP-D4's vibrations. Any CCSD(T) is Psi4 1.11's DLPNO, with MP2's correction to the basis limit and ωB97M-V's solvation. The separate reactants are the cluster alone, and the etchant with its waters, each at 1 mol/L but for water, which is pure. Every method's barrier is along the path whose top is the lowest found by ωB97M-V, though it may start from a minimum beside that path, and every method's highest free energy is on that same path, which needn't be the lowest by the other methods. These calculations missed their check against measurements. ωB97M-V's barriers are 13 kJ/mol (17%) off on average for molecules in water, and order 49 of 53 clearly different pairs rightly, but its differences are about as far off as the measured ones are large. Against films' etch rates it's 27 kJ/mol (30%) off for Si, Ge and their compounds, and 44 (54%) too low for metals' oxides. It orders only 24 of 35 clear pairs of films rightly, and wrongly makes nitride faster than silica in dilute HF, and Ge slower than Si in H₂O₂."], "members": [{"member": "SiF₃–NHSiH₃", "note": "Associative.", "ωB97M-V": 45.9, "PBE0-D3(BJ)": 40.8, "r²SCAN-D4": 41.3, "LC-ωPBE-D3(BJ)": 48.9, "CCSD(T)": 46.9, "ωB97M-V in C-PCM": 52.2}, {"member": "SiF₃–N(SiH₃)₂", "note": "Associative. Its record lists a doubt.", "ωB97M-V": 33.9, "PBE0-D3(BJ)": 37.1, "r²SCAN-D4": 32.4, "LC-ωPBE-D3(BJ)": 36.0, "ωB97M-V in C-PCM": 42.5}], "agreement": {"margin": 4.0, "all methods": {"on_each_member's_sign": {"agree": 2, "disagree": 0}, "on_each_pair's_order": {"agree": 0, "disagree": 0, "too_close_to_tell": 1}}, "PBE0-D3(BJ) against ωB97M-V": {"on_each_member's_sign": {"agree": 2, "disagree": 0}, "on_each_pair's_order": {"agree": 0, "disagree": 0, "too_close_to_tell": 1}, "mean_difference": -0.95, "mean_absolute_difference_as_percent_of_the_mean_size": 10.4, "mean_absolute_difference_in_changes_between_members_as_percent_of_their_mean_size": 69.2}, "r²SCAN-D4 against ωB97M-V": {"on_each_member's_sign": {"agree": 2, "disagree": 0}, "on_each_pair's_order": {"agree": 1, "disagree": 0}, "mean_difference": -3.05, "mean_absolute_difference_as_percent_of_the_mean_size": 7.6, "mean_absolute_difference_in_changes_between_members_as_percent_of_their_mean_size": 25.8}, "LC-ωPBE-D3(BJ) against ωB97M-V": {"on_each_member's_sign": {"agree": 2, "disagree": 0}, "on_each_pair's_order": {"agree": 1, "disagree": 0}, "mean_difference": 2.55, "mean_absolute_difference_as_percent_of_the_mean_size": 6.4, "mean_absolute_difference_in_changes_between_members_as_percent_of_their_mean_size": 7.5}, "ωB97M-V in C-PCM against ωB97M-V": {"on_each_member's_sign": {"agree": 2, "disagree": 0}, "on_each_pair's_order": {"agree": 1, "disagree": 0}, "mean_difference": 7.45, "mean_absolute_difference_as_percent_of_the_mean_size": 18.7, "mean_absolute_difference_in_changes_between_members_as_percent_of_their_mean_size": 19.2}}}, {"quantity": "the path's highest free energy above the separate reactants at 25 °C, in kJ/mol", "methods_and_checks": ["Each cluster is a free molecule, whose name gives the bond that breaks after a dash, or as atoms 1 and 2 of its SMILES, and one step's rate isn't a film's etch rate. The functionals' values are def2-TZVPD single points by PySCF 2.15.1, in SMD water unless another continuum is named, on B3LYP-D4's structures, which a learned potential proposed, and with B3LYP-D4's vibrations. Any CCSD(T) is Psi4 1.11's DLPNO, with MP2's correction to the basis limit and ωB97M-V's solvation. The separate reactants are the cluster alone, and the etchant with its waters, each at 1 mol/L but for water, which is pure. Every method's barrier is along the path whose top is the lowest found by ωB97M-V, though it may start from a minimum beside that path, and every method's highest free energy is on that same path, which needn't be the lowest by the other methods. These calculations missed their check against measurements. ωB97M-V's barriers are 13 kJ/mol (17%) off on average for molecules in water, and order 49 of 53 clearly different pairs rightly, but its differences are about as far off as the measured ones are large. Against films' etch rates it's 27 kJ/mol (30%) off for Si, Ge and their compounds, and 44 (54%) too low for metals' oxides. It orders only 24 of 35 clear pairs of films rightly, and wrongly makes nitride faster than silica in dilute HF, and Ge slower than Si in H₂O₂."], "members": [{"member": "SiF₃–NHSiH₃", "ωB97M-V": 29.2, "PBE0-D3(BJ)": 33.3, "r²SCAN-D4": 25.9, "LC-ωPBE-D3(BJ)": 34.1, "CCSD(T)": 36.9, "ωB97M-V in C-PCM": 38.1}, {"member": "SiF₃–N(SiH₃)₂", "ωB97M-V": 33.9, "PBE0-D3(BJ)": 37.1, "r²SCAN-D4": 32.4, "LC-ωPBE-D3(BJ)": 36.0, "ωB97M-V in C-PCM": 42.5}], "agreement": {"margin": 4.0, "all methods": {"on_each_member's_sign": {"agree": 2, "disagree": 0}, "on_each_pair's_order": {"agree": 0, "disagree": 0, "too_close_to_tell": 1}}, "PBE0-D3(BJ) against ωB97M-V": {"on_each_member's_sign": {"agree": 2, "disagree": 0}, "on_each_pair's_order": {"agree": 0, "disagree": 0, "too_close_to_tell": 1}, "mean_difference": 3.65, "mean_absolute_difference_as_percent_of_the_mean_size": 11.6, "mean_absolute_difference_in_changes_between_members_as_percent_of_their_mean_size": 19.1}, "r²SCAN-D4 against ωB97M-V": {"on_each_member's_sign": {"agree": 2, "disagree": 0}, "on_each_pair's_order": {"agree": 1, "disagree": 0}, "mean_difference": -2.4, "mean_absolute_difference_as_percent_of_the_mean_size": 7.6, "mean_absolute_difference_in_changes_between_members_as_percent_of_their_mean_size": 38.3}, "LC-ωPBE-D3(BJ) against ωB97M-V": {"on_each_member's_sign": {"agree": 2, "disagree": 0}, "on_each_pair's_order": {"agree": 0, "disagree": 0, "too_close_to_tell": 1}, "mean_difference": 3.5, "mean_absolute_difference_as_percent_of_the_mean_size": 11.1, "mean_absolute_difference_in_changes_between_members_as_percent_of_their_mean_size": 59.6}, "ωB97M-V in C-PCM against ωB97M-V": {"on_each_member's_sign": {"agree": 2, "disagree": 0}, "on_each_pair's_order": {"agree": 1, "disagree": 0}, "mean_difference": 8.75, "mean_absolute_difference_as_percent_of_the_mean_size": 27.7, "mean_absolute_difference_in_changes_between_members_as_percent_of_their_mean_size": 6.4}}}, {"quantity": "the free energy of the whole reaction with the neutral reagent, between separate molecules with no explicit water at 25 °C, in kJ/mol", "methods_and_checks": ["Each cluster is a free molecule, whose name gives the bond that breaks after a dash, or as atoms 1 and 2 of its SMILES, and one step's rate isn't a film's etch rate. The functionals' values are def2-TZVPD single points by PySCF 2.15.1, in SMD water unless another continuum is named, on B3LYP-D4's structures, which a learned potential proposed, and with B3LYP-D4's vibrations. Any CCSD(T) is Psi4 1.11's DLPNO, with MP2's correction to the basis limit and ωB97M-V's solvation. The separate reactants are the cluster alone, and the etchant with its waters, each at 1 mol/L but for water, which is pure.", "Against eight measured equilibria, ωB97M-V's net reactions are 28 kJ/mol (109%) too favourable for the four in which HF replaces a borate's OH, and 6 (47%) off on average for the rest.", "Against the NBS tables (Wagman et al., J. Phys. Chem. Ref. Data 11, Suppl. 2, 1982), ωB97M-V in SMD hydrates a lone HF 14 kJ/mol (43%) too weakly, and a water 4 kJ/mol (16%) too strongly, which by itself makes the side with HF too high."], "members": [{"member": "SiF₃–NHSiH₃", "ωB97M-V": -42.2, "PBE0-D3(BJ)": -39.2, "r²SCAN-D4": -49.1, "LC-ωPBE-D3(BJ)": -36.0, "CCSD(T)": -45.0, "ωB97M-V in C-PCM": -45.2}, {"member": "SiF₃–N(SiH₃)₂", "ωB97M-V": -50.0, "PBE0-D3(BJ)": -47.3, "r²SCAN-D4": -57.0, "LC-ωPBE-D3(BJ)": -43.2, "CCSD(T)": -53.4, "ωB97M-V in C-PCM": -51.4}], "agreement": {"margin": 4.0, "all methods": {"on_each_member's_sign": {"agree": 2, "disagree": 0}, "on_each_pair's_order": {"agree": 1, "disagree": 0}}, "PBE0-D3(BJ) against ωB97M-V": {"on_each_member's_sign": {"agree": 2, "disagree": 0}, "on_each_pair's_order": {"agree": 1, "disagree": 0}, "mean_difference": 2.85, "mean_absolute_difference_as_percent_of_the_mean_size": 6.2, "mean_absolute_difference_in_changes_between_members_as_percent_of_their_mean_size": 3.8}, "r²SCAN-D4 against ωB97M-V": {"on_each_member's_sign": {"agree": 2, "disagree": 0}, "on_each_pair's_order": {"agree": 1, "disagree": 0}, "mean_difference": -6.95, "mean_absolute_difference_as_percent_of_the_mean_size": 15.1, "mean_absolute_difference_in_changes_between_members_as_percent_of_their_mean_size": 1.3}, "LC-ωPBE-D3(BJ) against ωB97M-V": {"on_each_member's_sign": {"agree": 2, "disagree": 0}, "on_each_pair's_order": {"agree": 1, "disagree": 0}, "mean_difference": 6.5, "mean_absolute_difference_as_percent_of_the_mean_size": 14.1, "mean_absolute_difference_in_changes_between_members_as_percent_of_their_mean_size": 7.7}, "CCSD(T) against ωB97M-V": {"on_each_member's_sign": {"agree": 2, "disagree": 0}, "on_each_pair's_order": {"agree": 1, "disagree": 0}, "mean_difference": -3.1, "mean_absolute_difference_as_percent_of_the_mean_size": 6.7, "mean_absolute_difference_in_changes_between_members_as_percent_of_their_mean_size": 7.7}, "ωB97M-V in C-PCM against ωB97M-V": {"on_each_member's_sign": {"agree": 2, "disagree": 0}, "on_each_pair's_order": {"agree": 1, "disagree": 0}, "mean_difference": -2.2, "mean_absolute_difference_as_percent_of_the_mean_size": 4.8, "mean_absolute_difference_in_changes_between_members_as_percent_of_their_mean_size": 20.5}}}]}